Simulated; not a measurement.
{"formula": "Sr2Ti2O5", "space_group": "P4/mmm", "property": "band gap", "method": {"name": "HSE06, without phonons or spin–orbit coupling", "program": "dft", "known_error": "In our tests HSE06 left no gap in two magnets that are measured to have one of about 1 eV or more."}, "notes": ["Those differ slightly, which adds to the error of any difference between the runs, and can by itself fail a check.", "The calculation keeps the crystal's symmetry, so it could miss a gap that needs orbitals or charges to order, or atoms to pair.", "The remaining notes are on the crystal's structure and ground state.", "r²SCAN+U can choose the wrong magnetic order, or give one to a crystal that really has none."], "caution": "The crystal's structure or ground state is in some doubt; see the notes after the results.", "values": {"band_gap_eV": 0.0, "sizes_of_the_largest_moments_within_atomic_spheres_μB": {"Ti": 0.25}}, "structure": {"cell": {"a": 3.928, "c": 7.649}, "sites": [["Sr", "1a", 0, 0, 0], ["Sr", "1b", 0, 0, 0.5], ["Ti", "2h", 0.5, 0.5, 0.2553], ["O", "1c", 0.5, 0.5, 0], ["O", "4i", 0, 0.5, 0.2691]], "relaxed_in": "r²SCAN+U (U = 1.4 eV on Ti)", "starting_structure": "a calculated one from the Open Quantum Materials Database"}, "ground_state": {"method": "r²SCAN+U", "program": "dft", "energy_above_hull_meV_per_atom": 78, "band_gap_eV": 0.0, "magnetic_order": "antiferromagnetic"}, "notes_on_the_results": {"notes": ["The valence and conduction bands overlap, by at least 0.26 eV.", "The remaining notes are on the crystal's structure and ground state.", "Another structure of this formula, one from the Materials Project in space group Cm, lies 15 meV per atom below the crystal.", "The lowest calculated mixture of competing phases rests on the fitted energy of Ti, with which that metal's compounds are usually off by 0.1 eV for each of its atoms, and seldom by over 0.3. Alloys and other metal-rich compounds of Ti are left out in r²SCAN+U, and one of them might lower the mixture.", "The crystal comes out as a metal with its U, which suits insulators: a U favours moments, and an order of charges or orbitals that would open a gap can be missed."]}, "run_times": {"this_property": ["HSE06 single point with band energies (18 atoms, 98 k-points, bands at 5 k-points, spin-polarised): 5.3 min on 16 vCPUs (AMD EPYC).", "HSE06 single point with band energies (18 atoms, 98 k-points, bands at 5 k-points, spin-polarised): 6.7 min on 32 vCPUs (AMD EPYC).", "PBEsol+U single point (18 atoms, 16 k-points, spin-polarised): 6 s on 4 vCPUs (AMD EPYC).", "PBEsol+U search for the lowest filling of the orbitals (18 atoms, 16 k-points, spin-polarised, light settings): 4.2 min on 4 vCPUs (AMD EPYC).", "PBEsol+U single point (18 atoms, 16 k-points, spin-polarised): 12 s on 4 vCPUs (AMD EPYC).", "Together these used 5.3 vCPU-hours."]}}